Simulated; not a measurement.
{"formula": "MgMn2(PO4)2", "space_group": "P1", "property": "magnetic ground state among collinear orders", "method": {"name": "r²SCAN+U (U = 1.7 eV on Mn)", "program": "dft", "known_error": "On oxides and halides with a U in our tests, it told rightly whether a magnet has a net moment or is an antiferromagnet in 158 of 184, missed measured ordered moments by 0.3 μB on average, and gave an order to 10 of 11 that really have none. Its competing phases and elements may have used any of our builds. Put on one zero, their energies agreed within 0.13 meV per atom in nine of ten, but about one magnetic run in fifty ended in another state."}, "notes": ["The moments are spins alone, and a site's is that within a sphere whose radius is about 0.4 of its atom's shortest bond.", "A label such as Mn1 counts that element's sites, in the structure's order.", "In our tests on oxides of divalent Mn or Ni, the gap in r²SCAN with a U was mostly too narrow, by up to 1.8 eV."], "caution": "Some of these results are doubtful; see the notes after them.", "values": {"magnetic_order": "ferrimagnetic", "kind_of_order_is_decided_in_this_method": true, "net_moment_μB_per_formula_unit": 0.0, "site_moments_μB": {"Mn1": 4.11, "Mn2": -4.21}, "list_of_orders": [{"order": "the ground state's order (spins opposed in all of the Mn1–Mn2 pairs at 3.71 Å, all at 3.73 Å, all at 3.76 Å and all at 5.51 Å)", "energy_meV_per_magnetic_atom": -10.1}, {"order": "spins opposed in all of the Mn1–Mn2 pairs at 3.71 Å, all at 3.73 Å, all at 3.76 Å and none at 5.51 Å", "energy_meV_per_magnetic_atom": -9.4}, {"order": "spins opposed in all of the Mn1–Mn2 pairs at 3.71 Å, all at 3.73 Å, none at 3.76 Å and all at 5.51 Å", "energy_meV_per_magnetic_atom": -7.9}, {"order": "spins opposed in all of the Mn1–Mn2 pairs at 3.71 Å, all at 3.73 Å, none at 3.76 Å and none at 5.51 Å", "energy_meV_per_magnetic_atom": -7.2}, {"order": "parallel spins", "energy_meV_per_magnetic_atom": 0}]}, "structure": {"cell": {"a": 5.113, "b": 4.903, "c": 7.689, "alpha": 83.9, "beta": 81.21, "gamma": 59.88}, "sites": [["Mg", "1a", 0, 0, 0], ["Mn", "1a", 0.3492, 0.3892, 0.3458], ["Mn", "1a", 0.6264, 0.6882, 0.657], ["P", "1a", 0.4183, 0.2731, 0.9305], ["P", "1a", 1.0076, 1.0091, 0.436], ["O", "1a", 0.1227, 0.8998, 0.2447], ["O", "1a", 0.1146, 0.5754, 0.9393], ["O", "1a", 0.2449, 0.7429, 0.5455], ["O", "1a", 0.3721, 0.011, 0.8695], ["O", "1a", 0.5464, 0.174, 0.1119], ["O", "1a", 0.6935, 0.032, 0.4899], ["O", "1a", 0.6863, 0.2899, 0.8147], ["O", "1a", 0.9773, 0.3335, 0.4557]], "relaxed_in": "r²SCAN+U (U = 1.7 eV on Mn)", "starting_structure": "a calculated one from the Materials Project"}, "ground_state": {"method": "r²SCAN+U", "program": "dft", "energy_above_hull_meV_per_atom": 36}, "notes_on_the_results": {"notes": ["By their coarse meshes of k-points, the list's energies can be several meV off.", "The crystal's relaxation moved far from the starting structure.", "Spins are opposed in all of the Mn1–Mn2 pairs at 3.71 Å and in all at 3.73 Å.", "This is the lowest state found from 21 collinear starts. The list's distances and energies, per Mn, are from rougher runs with fewer k-points, on the structure relaxed from parallel spins. With the full k-points, and relaxed only where that promised a gain, this state lies 10.1 meV per Mn below parallel spins. Relaxing this order promised next to no gain, so its structure is the one to which the parallel start relaxed. The list leaves out further states, from −6.4 up."]}}